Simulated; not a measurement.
{"formula": "Sr2NiCuSb2", "space_group": "P-6m2", "property": "Mössbauer parameters", "of": {"nucleus": "121Sb"}, "method": {"name": "r²SCAN+rVV10", "program": "dft", "known_error": "In our tests its isomer shifts missed 16 measured ones by 0.5 mm/s on average, and its quadrupole couplings missed 83 measured ones of various elements, three of them Sb's, by 10% in the median."}, "notes": ["The parameters are for atoms at rest. Velocities are for the γ ray of 37.13 keV. The coupling is eQVzz, for the ground level's tabulated quadrupole moment Q of −543 mb (Stone, IAEA, INDC(NDS)-0833, 2021). A site's number counts its element's sites in the structure's order.", "The isomer shift is against InSb, from the density at the nucleus by a straight line that is fitted to the measured shifts of 16 sites. In our tests that line put InSb itself at +0.47 mm/s, and not at zero. How well it ranks similar crystals hasn't been tested.", "Spin–orbit coupling is left out, which can move the gradients at and beside Sb. In our tests it moved some heavy elements' by next to nothing, and Bi's in Bi₂Se₃ by over half."], "structure": {"cell": {"a": 4.389, "c": 9.119}, "sites": [["Sr", "2g", 0, 0, 0.2468], ["Ni", "1c", "1/3", "2/3", 0], ["Cu", "1f", "2/3", "1/3", 0.5], ["Sb", "1d", "1/3", "2/3", 0.5], ["Sb", "1e", "2/3", "1/3", 0]], "relaxed_in": "r²SCAN+rVV10", "starting_structure": "a calculated one from the Open Quantum Materials Database"}, "values": {"sites": {"Sb1": {"isomer_shift_mm_per_s": 1.92, "quadrupole_coupling_mm_per_s": 3.01, "Vzz_1e21_V_per_m2": -6.86, "asymmetry": 0, "Vzz_axis": "along c"}, "Sb2": {"isomer_shift_mm_per_s": 1.91, "quadrupole_coupling_mm_per_s": 1.88, "Vzz_1e21_V_per_m2": -4.28, "asymmetry": 0, "Vzz_axis": "along c"}}, "mean_isomer_shift_mm_per_s": 1.91}, "ground_state": {"method": "r²SCAN+rVV10", "program": "dft", "energy_above_hull_meV_per_atom": 40, "magnetic_order": "none"}, "notes_on_the_results": {"notes": ["By Löwdin's projections, Sb1's valence shell holds 1.49 s and 4.09 p electrons, of which the p orbital along the axis of Vzz holds 1.43 electrons, and the two across it 1.33 each on average; Sb2's valence shell holds 1.48 s and 3.91 p electrons, of which the p orbital along the axis of Vzz holds 1.40 electrons, and the two across it 1.26 each on average. These counts move charge from anions to cations, so they compare only between sites with like neighbours, and to about 0.03 electron. In our tests an imbalance of under 0.2 electron followed the gradient poorly. In a few test crystals an s electron was worth about −19 mm/s of shift, and a p electron +1."]}, "run_times": {"this_property": ["r²SCAN+rVV10 single point with electric field gradients (6 atoms, 3,249 k-points): 21 s on 16 vCPUs (AMD EPYC).", "r²SCAN+rVV10 single point with electric field gradients (6 atoms, 1,575 k-points): 28 s on 4 vCPUs (AMD EPYC).", "r²SCAN+rVV10 single point (6 atoms, 726 k-points, spin-polarised): 2.4 min on 4 vCPUs (AMD EPYC).", "Together these used 17 vCPU-minutes."]}}